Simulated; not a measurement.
{"formula": "ZnGaCrO4", "space_group": "Imma", "property": "magnetic ground state among collinear orders", "method": {"name": "r²SCAN+U (U = 1 eV on Cr)", "program": "dft", "known_error": "On oxides and halides with a U in our tests, it told rightly whether a magnet has a net moment or is an antiferromagnet in 158 of 184, missed measured ordered moments by 0.3 μB on average, and gave an order to 10 of 11 that really have none. Its competing phases and elements may have used one too. Put on one zero, their energies agreed within 0.13 meV per atom in nine of ten, but about one magnetic run in fifty ended in another state."}, "notes": ["The moments are spins alone, and a site's is that within a sphere whose radius is about 0.4 of its atom's shortest bond.", "In our tests on oxides, the gap in r²SCAN with a U missed measured ones by 0.5 eV on average, and was about as often too wide as too narrow."], "caution": "Some of these results are doubtful; see the notes after them.", "values": {"magnetic_order": "antiferromagnetic", "kind_of_order_is_decided_in_this_method": true, "net_moment_μB_per_formula_unit": 0.0, "site_moments_μB": {"Cr": [2.45, -2.45]}, "list_of_orders": [{"order": "the ground state's order (spins opposed in all of the Cr–Cr pairs at 2.95 Å, half at 5.10 Å and half at 5.90 Å)", "energy_meV_per_magnetic_atom": -7.4}, {"order": "spins opposed in all of the Cr–Cr pairs at 2.95 Å, none at 5.10 Å and 2/3 at 5.90 Å", "energy_meV_per_magnetic_atom": -7.2}, {"order": "spins opposed in all of the Cr–Cr pairs at 2.95 Å, all at 5.10 Å and none at 5.90 Å", "energy_meV_per_magnetic_atom": -6.3}, {"order": "spins opposed in half of the Cr–Cr pairs at 2.95 Å, half at 5.10 Å and 2/3 at 5.90 Å", "energy_meV_per_magnetic_atom": -5.3}, {"order": "parallel spins", "energy_meV_per_magnetic_atom": 0}]}, "structure": {"cell": {"a": 5.895, "b": 5.868, "c": 8.363}, "sites": [["Zn", "4e", 0, 0.25, 0.6248], ["Ga", "4c", 0.25, 0.25, 0.25], ["Cr", "4a", 0, 0, 0], ["O", "8h", 0, 0.023, 0.2383], ["O", "8i", 0.2288, 0.25, 0.0129]], "relaxed_in": "r²SCAN+U (U = 1 eV on Cr)", "starting_structure": "a calculated one from the Alexandria database"}, "ground_state": {"method": "r²SCAN+U", "program": "dft", "energy_above_hull_meV_per_atom": 4}, "notes_on_the_results": {"notes": ["By their coarse meshes of k-points, the list's energies can be several meV off.", "Spins are opposed in all of the Cr–Cr pairs at 2.93 Å.", "This is the lowest state found from nine collinear starts. The list's distances and energies, per Cr, are from rougher runs with fewer k-points, on the structure relaxed from parallel spins. With the two compared states relaxed and with the full k-points, this state lies 10.1 meV per Cr below parallel spins. The list leaves out further states, from −4.8 up."]}}